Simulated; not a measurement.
{"formula": "CaSiP2", "space_group": "I-42d", "property": "band gap", "method": {"name": "HSE06, without phonons or spin–orbit coupling, but for the values that name the coupling", "program": "dft", "known_error": "In our tests on 150 semiconductors to which it gave 1 to 4 eV, HSE06 missed the measured gap by 0.3 eV on average, and was up to about 1 eV too narrow in ionic ones."}, "notes": ["HSE06's band edges were sought on its k-mesh, at points where the ground state's bands lie at or near their edges, and where its own levels pointed to a narrower gap. So a place that symmetry doesn't fix is usually taken from those bands, and is only rough.", "Coordinates of k are in the reciprocal axes of the conventional cell."], "caution": "The crystal's structure or ground state is in some doubt; see the notes after the results.", "structure": {"cell": {"a": 6.594, "c": 7.969}, "sites": [["Ca", "4a", 0, 0, 0], ["Si", "4b", 0, 0, 0.5], ["P", "8d", 0.3278, 0.25, 0.125]], "relaxed_in": "r²SCAN", "starting_structure": "a calculated one from the Alexandria database"}, "values": {"band_gap_eV": 2.05, "gap_type": "indirect", "valence_top_at": "Γ", "conduction_bottom_at": "near k = (0.67, 0, 0)", "least_direct_gap_eV": 2.26, "least_direct_gap_at": "Γ", "band_gap_with_spin_orbit_eV": 2.05}, "ground_state": {"method": "r²SCAN", "program": "dft", "energy_above_hull_meV_per_atom": 27, "band_gap_eV": 1.64, "magnetic_order": "none"}, "notes_on_the_results": {"notes": ["Spin–orbit coupling doesn't change the gap in r²SCAN on this structure, and so is taken not to change HSE06's.", "The remaining notes are on the crystal's structure and ground state.", "Another structure of this formula, one from the Materials Project in space group P4_12_12, lies 13 meV per atom below the crystal."]}, "run_times": {"this_property": ["HSE06 single point with band energies (8 atoms, 75 k-points, bands at 6 k-points): 13 s on 16 vCPUs (AMD EPYC).", "r²SCAN+SOC single point with band energies (8 atoms, 75 k-points, with a search for the band edges over many further k-points): 13 s on 16 vCPUs (AMD EPYC).", "Together these used 6.9 vCPU-minutes.", "Of these, the runs added for a study of the band edges with spin–orbit coupling (methods run: r²SCAN+SOC) used 3.5 vCPU-minutes.", "A calculation may also rest on runs that weren't added for it."]}}